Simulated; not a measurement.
{"material": "amorphous SiO₂/largely crystalline HfO₂ with an oxide layer of 50% Mg and 50% W, at 3.6×10¹⁴ cations/cm²", "family": "thinner and thicker dipole layers between amorphous silica and largely crystalline hafnia", "design": {"dopant": "Mg", "codopant": "W", "share": 50, "cations": 4}, "added_cations_1e14_per_cm2": {"Mg": 1.81, "W": 1.81}, "method": "Learned potentials made this structure. NEP89 quenched the two films, and PET-MAD relaxed them, and then, with every mass set to 25 u, melted the middle of the stack at 5000 K, held it at 3200 K for 4.5 ps, cooled it to 1400 K in 9 ps and then to 100 K, and relaxed it. r²SCAN at 500 eV (PAW, Γ point, dipole correction) then relaxed it for up to 12 steps, towards 0.12 eV/Å. Atoms tagged 0 stayed where the potentials put them, and those tagged 2 moved as one body. The undoped stacks' and crystalline oxides' values were calculated beforehand in the DFT code, with the same PAW files. A threshold shift is the vacuum step of a blank, which is the same stack with a layer of HfO₂, less this stack's. The blank's layer has as many cations as this one. What HSE06 adds to the blank is taken from a blank with eight. No cell was tested for whether bonds still join the silica to the hafnia.", "check_against_measurements": "At this dose the method failed its check. With La, Al and Y, mean shifts from the blank were 0.165 V off, where predicting no shift gives 0.166, though the three came out in the measured order. From the stack with no layer, which wasn't the check's zero, they were 0.05 V off. The measured values were interpolated or scaled from other doses, and the other elements and quantities are unchecked at this one. Measured with Mg alone, in other stacks: −0.2 V (Ritzenthaler et al., ICICDT 2015) and −0.5 V (Sato et al., VLSI Symposium 2008), both at unknown doses. No measured shift was compared for W.", "limits": "There is no silicon channel, gate metal or fixed charge, and the layer was put at the interface by hand. The potentials have no explicit long-range electrostatics. PET-MAD's energies favour large dipoles more than r²SCAN's do, so it probably exaggerates differences between layers. The slab's free faces can set its gap. The melt's height is fixed by an assumed volume for each oxide, which the added thickness mostly repeats.", "note": "This is one small glass. Its step scatters from glass to glass by 0.6 to 1.2 V, depending on the layer, so only the mean of many is a prediction. A state's shares are as the DFT code divides it among the atoms, and another division would give other shares.", "zero_of_the_shifts": "The blank only adds HfO₂ to HfO₂, which should shift nothing, yet its vacuum step lies 0.21 ± 0.05 V from that of the stack with no layer, for an unknown cause. So the zero of these shifts is unsure by about that much, and those from the blank were mostly more negative than the measured ones.", "threshold_shift_of_all_cells_V": {"mean": -0.209, "standard_error": 0.069, "cells": 128, "mean_from_the_stack_with_no_layer": 0.004}, "r2SCAN": {"vacuum_step_hafnia_less_silica_eV": -0.652, "slab_gap_eV": 3.042, "highest_filled_state_shares": {"O": 0.94, "Si": 0.0, "Hf": 0.06, "W": 0.0, "Mg": 0.0}, "lowest_empty_state_shares": {"O": 0.38, "Si": 0.01, "Hf": 0.05, "W": 0.56, "Mg": 0.0}, "threshold_shift_V": -0.736, "largest_force_left_eV_per_angstrom": 0.099, "dopants": {"Mg": {"effective_coordination_number": 3.95, "oxygen_bond_angstrom": 2.07, "share_of_its_oxygens_on_Si": 0.83, "share_of_its_oxygens_on_Hf": 0.5}, "W": {"effective_coordination_number": 4.38, "oxygen_bond_angstrom": 1.83, "share_of_its_oxygens_on_Si": 0.2, "share_of_its_oxygens_on_Hf": 0.7}}, "Si_O_Si_bridges": 43, "oxygens_on_one_Si": 10, "O_O_bonds": 0}, "structure_from_the_learned_potentials": {"cell_angstrom": [10.5, 10.5, 28.0], "elements": "O O Si O Si O O O O O Si Si O O O O O O O Si O O Si O O O O O Si O O O O Si O Si O Si O O Si O O O Si O O O Si O Si Si Si Si Si O O O O O O O O O Si Si Si Si O Si O Si O O O Hf O O O O O O O Hf Hf O O O O O Hf Hf O O O O O O Hf Hf O O Hf O Hf O O Hf Hf O Hf Hf O O Hf O Hf O O Hf O O O O O O Hf O Hf O O Hf O O O Hf O Hf Hf O O Hf Hf O O O W O O O O W Mg O Mg O", "tags": "111011001000011111000100110010101011101010011011010000000011000001111111212212121112222111212211112111111221122112221222212122221122111211222112111111111111", "positions_angstrom": [[1.51, 3.518, 11.75], [10.212, 4.657, 9.551], [1.364, 0.683, 9.319], [2.556, 7.418, 8.71], [2.115, 1.97, 11.809], [10.416, 1.433, 9.189], [2.048, 0.667, 7.883], [3.734, 3.728, 5.949], [1.364, 9.627, 9.829], [0.396, 8.59, 7.665], [4.088, 7.032, 8.36], [5.14, 9.681, 6.83], [4.251, 5.845, 7.272], [3.302, 2.113, 12.886], [6.134, 0.053, 12.514], [7.949, 3.843, 12.405], [0.077, 7.349, 9.798], [0.684, 5.811, 11.695], [7.866, 5.01, 7.56], [4.957, 4.532, 6.634], [5.914, 10.472, 8.032], [8.295, 10.453, 9.174], [1.022, 4.642, 8.523], [4.654, 8.32, 7.57], [8.591, 1.864, 10.957], [6.403, 9.044, 10.246], [7.579, 8.41, 7.861], [7.849, 2.363, 8.3], [0.094, 0.634, 13.615], [9.134, 9.117, 5.788], [5.482, 5.322, 16.892], [1.551, 3.405, 7.611], [7.056, 4.241, 9.931], [1.189, 8.236, 9.013], [6.555, 2.061, 14.376], [10.067, 6.022, 10.518], [4.977, 7.988, 12.041], [7.139, 3.821, 8.38], [3.389, 5.712, 11.801], [9.204, 5.132, 5.417], [2.036, 5.025, 11.247], [6.347, 9.361, 5.755], [3.873, 10.435, 6.157], [2.207, 4.927, 9.618], [6.241, 9.048, 11.858], [7.524, 7.031, 5.674], [6.027, 5.612, 11.861], [9.81, 2.075, 13.81], [2.306, 0.413, 6.299], [2.409, 1.505, 10.295], [7.704, 5.474, 6.012], [7.001, 9.549, 8.855], [0.225, 5.644, 5.805], [2.143, 3.384, 6.069], [7.676, 8.526, 6.235], [5.615, 3.677, 7.851], [6.231, 4.824, 5.605], [2.024, 1.841, 5.566], [4.808, 6.644, 9.747], [0.835, 1.038, 12.182], [0.423, 7.21, 5.349], [0.58, 5.734, 7.399], [1.295, 9.807, 5.634], [1.266, 4.502, 5.24], [0.193, 8.676, 6.074], [4.778, 6.512, 11.372], [7.397, 4.921, 11.353], [8.773, 1.465, 9.404], [8.575, 6.043, 11.087], [8.335, 8.911, 13.886], [4.429, 3.949, 14.545], [3.312, 2.772, 14.426], [9.155, 6.814, 20.925], [1.307, 0.283, 14.594], [7.406, 9.567, 22.699], [5.658, 8.278, 22.319], [3.976, 0.324, 19.093], [2.16, 4.294, 20.735], [3.936, 8.298, 18.536], [3.91, 1.884, 22.757], [7.183, 5.505, 14.726], [8.511, 4.072, 16.313], [1.546, 8.172, 14.489], [9.162, 3.035, 22.323], [0.407, 0.45, 21.224], [5.664, 4.286, 20.738], [0.411, 1.884, 22.752], [1.836, 3.116, 14.937], [9.14, 6.398, 17.143], [5.491, 10.468, 16.795], [9.156, 8.279, 22.317], [9.262, 0.781, 18.191], [3.903, 9.568, 22.693], [7.407, 7.126, 22.745], [5.799, 2.744, 17.183], [9.52, 9.941, 13.447], [3.995, 5.515, 19.088], [3.928, 9.859, 13.974], [7.407, 5.695, 21.219], [5.669, 0.257, 14.698], [7.334, 0.274, 19.111], [0.547, 0.389, 19.087], [5.869, 9.466, 18.638], [3.979, 1.582, 15.344], [2.086, 9.413, 18.682], [3.905, 7.128, 22.745], [3.907, 4.323, 22.691], [2.014, 4.518, 18.503], [6.191, 3.795, 15.455], [0.403, 9.569, 22.689], [3.906, 5.697, 21.219], [9.149, 7.942, 18.564], [8.548, 2.598, 18.603], [7.412, 1.882, 22.76], [3.908, 0.45, 21.231], [0.409, 4.325, 22.686], [4.021, 6.731, 17.264], [5.661, 9.537, 20.74], [2.158, 6.816, 20.921], [5.662, 3.032, 22.325], [2.16, 1.564, 20.937], [7.087, 7.968, 18.641], [5.657, 6.81, 20.928], [0.298, 5.448, 19.185], [2.155, 9.54, 20.735], [9.16, 4.289, 20.735], [2.16, 3.036, 22.321], [5.661, 1.561, 20.944], [4.077, 1.386, 17.388], [7.327, 5.16, 19.043], [9.158, 1.565, 20.939], [7.409, 0.447, 21.232], [0.684, 8.114, 18.631], [8.957, 7.568, 14.612], [9.06, 9.426, 17.443], [2.156, 8.28, 22.314], [0.51, 3.607, 17.503], [5.54, 4.22, 18.606], [0.407, 5.699, 21.213], [7.412, 4.323, 22.693], [9.152, 9.54, 20.738], [9.131, 4.382, 18.463], [10.424, 3.049, 15.647], [0.408, 7.129, 22.741], [2.355, 5.802, 17.071], [2.529, 10.292, 16.86], [8.813, 5.883, 15.378], [10.105, 4.993, 14.569], [7.578, 8.397, 12.539], [9.815, 1.385, 16.41], [3.519, 3.086, 18.309], [2.6, 9.366, 15.102], [9.8, 3.057, 12.059], [7.255, 9.586, 14.854], [7.295, 1.863, 12.505], [3.774, 8.115, 15.872]]}, "structure_after_r2SCAN": {"cell_angstrom": [10.5, 10.5, 28.0], "elements": "O O Si O Si O O O O O Si Si O O O O O O O Si O O Si O O O O O Si O O O O Si O Si O Si O O Si O O O Si O O O Si O Si Si Si Si Si O O O O O O O O O Si Si Si Si O Si O Si O O O Hf O O O O O O O Hf Hf O O O O O Hf Hf O O O O O O Hf Hf O O Hf O Hf O O Hf Hf O Hf Hf O O Hf O Hf O O Hf O O O O O O Hf O Hf O O Hf O O O Hf O Hf Hf O O Hf Hf O O O W O O O O W Mg O Mg O", "tags": "111011001000011111000100110010101011101010011011010000000011000001111111212212121112222111212211112111111221122112221222212122221122111211222112111111111111", "positions_angstrom": [[1.479, 3.487, 11.742], [10.203, 4.646, 9.532], [1.346, 0.676, 9.308], [2.556, 7.418, 8.71], [2.071, 1.932, 11.777], [10.405, 1.423, 9.152], [2.048, 0.667, 7.883], [3.734, 3.728, 5.949], [1.354, 9.626, 9.827], [0.396, 8.59, 7.665], [4.088, 7.032, 8.36], [5.14, 9.681, 6.83], [4.251, 5.845, 7.272], [3.259, 2.025, 12.842], [6.119, -0.022, 12.494], [7.941, 3.828, 12.405], [0.086, 7.334, 9.792], [0.658, 5.777, 11.69], [7.866, 5.01, 7.56], [4.957, 4.532, 6.634], [5.914, 10.472, 8.032], [8.287, 10.452, 9.183], [1.022, 4.642, 8.523], [4.654, 8.32, 7.57], [8.601, 1.865, 10.946], [6.38, 9.009, 10.216], [7.579, 8.41, 7.861], [7.849, 2.363, 8.3], [0.021, 0.515, 13.518], [9.134, 9.117, 5.788], [5.339, 5.144, 16.84], [1.551, 3.405, 7.611], [7.054, 4.229, 9.926], [1.189, 8.236, 9.013], [6.486, 1.958, 14.349], [10.056, 6.01, 10.505], [4.934, 7.95, 12.01], [7.139, 3.821, 8.38], [3.371, 5.679, 11.797], [9.204, 5.132, 5.417], [2.014, 4.996, 11.255], [6.347, 9.361, 5.755], [3.873, 10.435, 6.157], [2.195, 4.918, 9.625], [6.21, 8.985, 11.826], [7.524, 7.031, 5.674], [6.008, 5.579, 11.849], [9.652, 1.915, 13.707], [2.306, 0.413, 6.299], [2.391, 1.509, 10.26], [7.704, 5.474, 6.012], [7.001, 9.549, 8.855], [0.225, 5.644, 5.805], [2.143, 3.384, 6.069], [7.676, 8.526, 6.235], [5.615, 3.677, 7.851], [6.231, 4.824, 5.605], [2.024, 1.841, 5.566], [4.801, 6.608, 9.736], [0.79, 0.996, 12.122], [0.423, 7.21, 5.349], [0.58, 5.734, 7.399], [1.295, 9.807, 5.634], [1.266, 4.502, 5.24], [0.193, 8.676, 6.074], [4.757, 6.469, 11.36], [7.387, 4.903, 11.352], [8.769, 1.465, 9.4], [8.564, 6.024, 11.067], [8.299, 8.785, 13.827], [4.308, 3.816, 14.54], [3.201, 2.637, 14.396], [8.986, 6.527, 20.833], [1.219, 0.191, 14.528], [7.237, 9.28, 22.607], [5.489, 7.991, 22.227], [3.817, 0.068, 19.007], [1.991, 4.007, 20.644], [3.764, 8.048, 18.424], [3.74, 1.597, 22.666], [7.062, 5.399, 14.703], [8.394, 3.89, 16.234], [1.49, 8.143, 14.082], [8.993, 2.748, 22.232], [0.238, 0.163, 21.133], [5.494, 3.999, 20.647], [0.242, 1.597, 22.66], [1.7, 2.951, 14.86], [8.996, 6.208, 17.069], [5.366, 10.258, 16.712], [8.987, 7.992, 22.226], [9.092, 0.557, 18.079], [3.734, 9.281, 22.601], [7.238, 6.84, 22.654], [5.657, 2.557, 17.104], [9.482, 9.794, 13.34], [3.807, 5.266, 18.997], [3.912, 9.701, 13.921], [7.238, 5.408, 21.127], [5.634, 0.145, 14.651], [7.174, 0.01, 19.023], [0.372, 0.139, 18.986], [5.707, 9.211, 18.551], [3.863, 1.415, 15.269], [1.921, 9.178, 18.576], [3.736, 6.842, 22.653], [3.738, 4.037, 22.599], [1.853, 4.254, 18.423], [6.081, 3.664, 15.433], [0.234, 9.283, 22.598], [3.737, 5.41, 21.127], [8.988, 7.744, 18.521], [8.363, 2.357, 18.501], [7.242, 1.595, 22.668], [3.739, 0.163, 21.139], [0.24, 4.038, 22.595], [3.819, 6.484, 17.164], [5.492, 9.25, 20.649], [1.989, 6.53, 20.829], [5.493, 2.746, 22.234], [1.991, 1.278, 20.845], [6.92, 7.716, 18.547], [5.488, 6.524, 20.837], [0.138, 5.186, 19.092], [1.986, 9.253, 20.643], [8.991, 4.002, 20.644], [1.991, 2.749, 22.229], [5.492, 1.274, 20.852], [3.901, 1.129, 17.299], [7.165, 4.916, 18.96], [8.989, 1.278, 20.848], [7.24, 0.16, 21.14], [0.539, 7.866, 18.521], [8.903, 7.424, 14.542], [8.905, 9.192, 17.359], [1.987, 7.994, 22.223], [0.359, 3.312, 17.443], [5.372, 3.995, 18.526], [0.238, 5.412, 21.122], [7.243, 4.036, 22.602], [8.982, 9.253, 20.647], [8.963, 4.134, 18.389], [10.265, 2.842, 15.589], [0.239, 6.842, 22.649], [2.18, 5.519, 16.97], [2.391, 10.095, 16.766], [8.713, 5.74, 15.304], [9.984, 4.801, 14.498], [7.524, 8.284, 12.489], [9.61, 1.166, 16.287], [3.352, 2.828, 18.21], [2.505, 9.218, 14.936], [9.784, 3.071, 12.065], [7.233, 9.484, 14.798], [7.378, 1.799, 12.554], [3.472, 7.858, 15.766]]}, "run_times": ["melt and quench of 2 cells with the learned potential PET-MAD, 64 runs (156 atoms): 2,168 to 6,032 s each on 4 vCPUs (AMD EPYC, Intel Xeon).", "r²SCAN relaxation, 128 runs (156 atoms): 76 to 901 s each on 16 vCPUs (AMD EPYC, Intel Xeon).", "HSE06 single point, 4 runs (156 atoms): 387 to 695 s each on 16 vCPUs (AMD EPYC)."]}